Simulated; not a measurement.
{"formula": "YIr2Sn2", "space_group": "P4/nmm", "property": "electric field gradients and quadrupole couplings", "method": {"name": "r²SCAN", "program": "dft", "known_error": "These runs use's own PAW data, which differ from the ground state's."}, "notes": ["The gradients are for atoms at rest. Vzz is the tensor's principal value of largest size. A coupling is the size of eQVzz/h, for the isotope's tabulated quadrupole moment Q (Stone, IAEA, INDC(NDS)-0833, 2021). A site's number counts its element's sites in the structure's order.", "Spin–orbit coupling is left out, which can move the gradients at and beside Ir and Sn. In our tests it moved some heavy elements' by next to nothing, and Bi's in Bi₂Se₃ by over half."], "caution": "Some of these results are doubtful; see the notes after them.", "structure": {"origin_choice": 2, "cell": {"a": 4.367, "c": 10.993}, "sites": [["Y", "2c", 0.25, 0.25, 0.2424], ["Ir", "2a", 0.75, 0.25, 0], ["Ir", "2c", 0.25, 0.25, 0.6364], ["Sn", "2b", 0.75, 0.25, 0.5], ["Sn", "2c", 0.25, 0.25, 0.8682]], "relaxed_in": "r²SCAN", "starting_structure": "a calculated one from the Alexandria database"}, "values": {"sites": {"Y": {"Vzz_1e21_V_per_m2": 3.05, "asymmetry": 0.0}, "Ir1": {"Vzz_1e21_V_per_m2": 5.68, "asymmetry": 0.0, "Vzz_axis": "along c", "isotope": "191Ir", "quadrupole_coupling_size_MHz": 112, "highest_NQR_line_MHz": 56.1}, "Ir2": {"Vzz_1e21_V_per_m2": -5.73, "asymmetry": 0.0, "Vzz_axis": "along c (towards a neighbouring Sn)", "isotope": "191Ir", "quadrupole_coupling_size_MHz": 113, "highest_NQR_line_MHz": 56.5}, "Sn1": {"Vzz_1e21_V_per_m2": -5.81, "asymmetry": 0.0}, "Sn2": {"Vzz_1e21_V_per_m2": -9.58, "asymmetry": 0.0}}}, "ground_state": {"method": "r²SCAN", "program": "dft", "energy_above_hull_meV_per_atom": 84, "magnetic_order": "none"}, "notes_on_the_results": {"notes": ["By Löwdin's projections in the DFT code, Ir1's d orbitals hold 8.20 electrons, and dxy + dx²−y² − (dxz + dyz)/2 − dz² is −0.15, with z along the axis of Vzz; Ir2's d orbitals hold 8.30 electrons, and dxy + dx²−y² − (dxz + dyz)/2 − dz² is −0.01, with z along the axis of Vzz. These counts move charge from anions to cations, so they compare only between sites with like neighbours, and to about 0.03 electron. A positive imbalance makes Vzz more positive, but uneven p orbitals, which aren't counted, often outweigh it.", "The gradient at Ir1 and Ir2 is less sure than the known error says.", "At Y, Sn1 and Sn2, a coarser mesh of k-points may change the gradient by up to a quarter, or by 0.04 × 10²¹ V/m² where it is small."]}, "run_times": {"this_property": ["r²SCAN single point with electric field gradients (10 atoms, 1,960 k-points): 2.6 min on 4 vCPUs (Intel Xeon).", "r²SCAN single point with electric field gradients on a coarser k-mesh as a check (10 atoms, 968 k-points): 40 s on 4 vCPUs (Intel Xeon).", "r²SCAN single point (10 atoms, 384 k-points): 45 s on 4 vCPUs (Intel Xeon).", "Together these used 16 vCPU-minutes."]}}